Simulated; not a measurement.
{"formula": "Hg2(CN2)Cl2", "space_group": "P2_1/c", "property": "refractive index and optical absorption", "method": {"name": "r²SCAN by independent particles, moved to HSE06's gap, without excitons, local fields, phonons or spin–orbit coupling", "program": "dft", "known_error": "In our tests on 54 crystals with direct gaps over 1.2 eV, it missed the refractive index measured below the gap by 3% on average, while Abbe numbers were about a quarter too high, and absorption near the edge was often only half the measured."}, "notes": ["Local fields, which are strong in a molecule or a molecular ion, would lower the index most along its bonds, and can halve the birefringence. If p, d or f levels of Hg form a band edge, spin–orbit coupling mixes them, which can brighten a weak or forbidden transition, though not one that parity forbids, and can shrink the spread between polarisations.", "The onsets share the error of HSE06's gap. In our tests on 150 semiconductors to which it gave 1 to 4 eV, HSE06 missed the measured gap by 0.3 eV on average, and was up to about 1 eV too narrow in ionic ones.", "The remaining notes are on the crystal's structure and ground state.", "The gap in r²SCAN is typically 20 to 30% too narrow, by our tests."], "structure": {"cell": {"a": 8.134, "b": 9.073, "c": 8.064, "beta": 106.48}, "sites": [["Hg", "2a", 0, 0, 0], ["Hg", "2c", 0, 0, 0.5], ["Hg", "4e", 0.3856, 0.182, 0.2661], ["C", "4e", 0.3672, 0.5875, 0.5813], ["N", "4e", 0.2663, 0.0096, 0.1031], ["N", "4e", 0.4698, 0.6723, 0.5543], ["Cl", "4e", 0.0146, 0.2486, 0.2463], ["Cl", "4e", 0.3022, 0.0176, 0.5692]], "relaxed_in": "r²SCAN", "starting_structure": "a measured one from the Crystallography Open Database"}, "values": {"refractive_index_at_long_wavelengths": 2.03, "electronic_permittivity": 4.13, "refractive_index_at_589_nm": 2.1, "refractive_index_at_589_nm_by_polarisation": {"at 7° from c": 1.93, "along b": 2.16, "nearly perpendicular to the bc plane": 2.2}, "birefringence_at_long_wavelengths": 0.244, "birefringence_at_589_nm": 0.273, "abbe_number": 20, "onset_of_direct_absorption_at_1_per_μm_eV": 3.65, "onset_above_band_gap_eV": 0.57, "onset_of_direct_absorption_at_10_per_μm_eV": 4.37, "direct_absorption_at_589_nm_per_μm": 0, "efficiency_of_an_ideal_solar_cell_0.5_μm_thick_by_direct_absorption_percent": 0.8}, "ground_state": {"method": "r²SCAN", "program": "dft", "energy_above_hull_meV_per_atom": 296, "magnetic_order": "none"}, "notes_on_the_results": {"notes": ["Every transition is moved up by 0.84 eV, which makes the least direct gap 3.08 eV, as in HSE06. That is also its band gap.", "The transition across r²SCAN's least direct gap, at Γ, is forbidden or nearly so: its Kane energy 2|p|²/m is under 0.01 eV. The first transition at that point whose mean Kane energy is 1 eV or more lies 1.60 eV higher.", "Direct absorption that is under 1 per μm, but can still matter in a thick piece, begins at the least direct gap of 3.08 eV.", "Some polarisation reaches 1 per μm at 3.55 eV, and at 4.12 eV all of them do, a spread of 0.57 eV. The first polarisation lies along b and the last at 15° from c, 90° apart.", "Up to 10 eV, the mean ε₂, smoothed by 0.1 eV, has peaks of 5.4 at 5.2 eV and 4.7 at 7.1 eV.", "Sunlight (AM1.5G) offers 1.4 mA/cm² above the band gap of 3.08 eV, of which a film 500 nm thick on a mirror, with no reflection at its front, absorbs 0.3. With only the radiative loss of a perfect absorber with that gap, a film's efficiency would be 0.8%."]}, "run_times": {"this_property": ["HSE06 single point with band energies (28 atoms, 20 k-points, bands at 6 k-points): 45 s on 32 vCPUs (Intel Xeon).", "r²SCAN single point with independent-particle optics (28 atoms, 36 k-points, 245 bands, k·p interpolation between the k-points): 2.0 min on 16 vCPUs (Intel Xeon).", "r²SCAN single point with independent-particle optics (28 atoms, 36 k-points, 1 k-point for the optics, 45 empty bands): 16 s on 16 vCPUs (Intel Xeon).", "Together these used 61 vCPU-minutes."]}}